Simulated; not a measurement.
{"formula": "Ti6GaSn2", "space_group": "P-62m", "property": "a calculation that gave no result", "of": {"calculation": "magnetocrystalline anisotropy", "settings": {"functional": "r2SCAN", "self-consistent": false}}, "method": {"name": "magnetocrystalline anisotropy, for the crystal as relaxed in r²SCAN", "program": "dft"}, "caution": "The crystal's structure or ground state is in some doubt; see the notes after the results.", "structure": {"cell": {"a": 7.272, "c": 3.578}, "sites": [["Ti", "3f", 0.3896, 0, 0], ["Ti", "3g", 0.7528, 0, 0.5], ["Ga", "1a", 0, 0, 0], ["Sn", "2d", "1/3", "2/3", 0.5]], "relaxed_in": "r²SCAN", "starting_structure": "a calculated one from the Alexandria database"}, "ground_state": {"method": "r²SCAN", "program": "dft", "energy_above_hull_meV_per_atom": 52, "magnetic_order": "antiferromagnetic"}, "notes_on_the_results": {"notes": ["The anisotropy is not settled, since the spins' response to spin–orbit coupling could not be solved.", "The remaining notes are on the crystal's structure and ground state.", "Only some starts reach its moments, and DFT often gives such a metal moments that the real one lacks, so this one's may not be real.", "In its magnetic order, a distortion strains the crystal by up to 0.3% and shifts atoms by up to 0.01 Å, which is averaged out in the structure that is given."]}, "run_times": {"this_calculation": ["r²SCAN single point with force-theorem magnetic anisotropy, stopped by an error (18 atoms, 135 k-points, spin-polarised): 2.5 min on 16 vCPUs (AMD EPYC)."]}}